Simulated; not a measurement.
{"series": "The resistance of grain boundaries in IrAl (CsCl type): symmetric tilt about [-111]", "what_changes": "the tilt angle, which is 0° on (110). A member keeps its usual name, which may be another description of the same boundary.", "about": "These values are gathered from the members' own records, and the series may have further members that aren't given here. A pair of members is compared in the methods that have both. The methods disagree on it if two put it in opposite orders, each by more than any stated margin, and it's otherwise too close to tell if one is within that margin. Signs are counted likewise. A percentage is null where the mean size is within the margin. Agreement between methods doesn't show that they're right.", "quantities": [{"quantity": "the specific resistance at 300 K, in fΩ m²", "methods_and_checks": ["Landauer transmission from plane-wave DFT, in r²SCAN, PBEsol, LAK (the meta-GGA of Lebeda, Aschebrock and Kümmel) and PBEsol+SOC (with spin–orbit coupling), across one flat, ordered boundary that r²SCAN relaxed from potentials' proposals. The resistance leaves out the perfect crystals' ballistic one. We found no usable measurement of the resistance of a boundary or fault in such a compound. On elemental metals' clean boundaries this method missed its lab check, as in earlier studies, since real polycrystals resisted up to several times as much."], "members": [{"member": "Σ31 (651)[-111] symmetric tilt boundary, at 17.9°", "note": "In PBEsol, LAK and PBEsol+SOC: a crystal's potential in the slab strays from its bulk's by over 0.15 eV somewhere, so the slab may be too short. In the transmission's longer slab r²SCAN leaves a force of 0.17 eV/Å on a relaxed atom.", "r²SCAN": 6.47, "PBEsol": 5.82, "LAK": 7.7, "PBEsol+SOC": 6.47}, {"member": "Σ21 (541)[-111] symmetric tilt boundary, at 21.8°", "note": "In r²SCAN, PBEsol, LAK and PBEsol+SOC: a crystal's potential in the slab strays from its bulk's by over 0.15 eV somewhere, so the slab may be too short. In the transmission's longer slab r²SCAN leaves a force of 0.17 eV/Å on a relaxed atom.", "r²SCAN": 9.12, "PBEsol": 8.16, "LAK": 10.7, "PBEsol+SOC": 9.22}, {"member": "Σ13 (431)[-111] symmetric tilt boundary, at 27.8°", "note": "In r²SCAN, PBEsol and LAK: a crystal's potential in the slab strays from its bulk's by over 0.15 eV somewhere, so the slab may be too short. In the transmission's longer slab r²SCAN leaves a force of 0.16 eV/Å on a relaxed atom.", "r²SCAN": 9.48, "PBEsol": 9.02, "LAK": 10.2, "PBEsol+SOC": 10.3}, {"member": "Σ39 (752)[-111] symmetric tilt boundary, at 32.2°", "note": "In r²SCAN, PBEsol, LAK and PBEsol+SOC: a crystal's potential in the slab strays from its bulk's by over 0.15 eV somewhere, so the slab may be too short. In the transmission's longer slab r²SCAN leaves a force of 0.16 eV/Å on a relaxed atom.", "r²SCAN": 9.54, "PBEsol": 8.94, "LAK": 10.9, "PBEsol+SOC": 10.6}, {"member": "Σ7 (321)[-111] symmetric tilt boundary, at 38.2°", "note": "In PBEsol+SOC: the program didn't reach its target for the k-points. In the transmission's longer slab r²SCAN leaves a force of 0.15 eV/Å on a relaxed atom.", "r²SCAN": 6.29, "PBEsol": 5.7, "LAK": 7.44, "PBEsol+SOC": 7.39}, {"member": "Σ19 (532)[-111] symmetric tilt boundary, at 46.8°", "note": "In PBEsol, LAK and PBEsol+SOC: a crystal's potential in the slab strays from its bulk's by over 0.15 eV somewhere, so the slab may be too short. In PBEsol+SOC: the program didn't reach its target for the k-points. In the transmission's longer slab r²SCAN leaves a force of 0.28 eV/Å on a relaxed atom.", "r²SCAN": 6.48, "PBEsol": 5.9, "LAK": 8.03, "PBEsol+SOC": 7.11}, {"member": "Σ37 (743)[-111] symmetric tilt boundary, at 50.6°", "note": "The bicrystal in which it was searched was distorted even in its grains' middles, so thicker grains may have another form. In LAK: a crystal's potential in the slab strays from its bulk's by over 0.15 eV somewhere, so the slab may be too short. In the transmission's longer slab r²SCAN leaves a force of 0.27 eV/Å on a relaxed atom.", "r²SCAN": 7.02, "PBEsol": 6.32, "LAK": 8.37, "PBEsol+SOC": 7.38}, {"member": "Σ3 (112)[1-10] symmetric tilt boundary, at 60°", "note": "In the transmission's longer slab r²SCAN leaves a force of 0.11 eV/Å on a relaxed atom.", "r²SCAN": 2.77, "PBEsol": 2.6, "LAK": 3.23, "PBEsol+SOC": 2.99}], "agreement": {"margin": 0.02, "all methods": {"on_each_member's_sign": {"agree": 8, "disagree": 0}, "on_each_pair's_order": {"agree": 22, "disagree": 4, "too_close_to_tell": 2}}, "PBEsol against r²SCAN": {"on_each_member's_sign": {"agree": 8, "disagree": 0}, "on_each_pair's_order": {"agree": 26, "disagree": 1, "too_close_to_tell": 1}, "mean_difference": -0.589, "mean_absolute_difference_as_percent_of_the_mean_size": 8.2, "mean_absolute_difference_in_changes_between_members_as_percent_of_their_mean_size": 9.7}, "LAK against r²SCAN": {"on_each_member's_sign": {"agree": 8, "disagree": 0}, "on_each_pair's_order": {"agree": 26, "disagree": 1, "too_close_to_tell": 1}, "mean_difference": 1.17, "mean_absolute_difference_as_percent_of_the_mean_size": 16.4, "mean_absolute_difference_in_changes_between_members_as_percent_of_their_mean_size": 17.7}, "PBEsol+SOC against r²SCAN": {"on_each_member's_sign": {"agree": 8, "disagree": 0}, "on_each_pair's_order": {"agree": 24, "disagree": 2, "too_close_to_tell": 2}, "mean_difference": 0.536, "mean_absolute_difference_as_percent_of_the_mean_size": 7.5, "mean_absolute_difference_in_changes_between_members_as_percent_of_their_mean_size": 20.3}}}]}